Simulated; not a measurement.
{"formula": "LiYBr4", "space_group": "P2/m", "property": "relaxed structure and formation energy", "method": {"name": "r²SCAN+rVV10", "program": "dft", "known_error": "On layered crystals in our tests, it missed measured formation enthalpies by 0.08 eV per atom and volumes by 1.9% on average. Its competing phases and elements may have used any of our builds. Put on one zero, their energies agreed within 0.13 meV per atom in nine of ten, but about one magnetic run in fifty ended in another state."}, "notes": ["A learned potential took the relaxation's first steps, and DFT finished it. No distortion of lower symmetry was looked for, except any that an order of spins or orbitals brings, so the crystal may be unstable against one.", "The hull is built from a list of measured and predicted phases of these elements, in the same method. Most of those were relaxed by a learned potential and then loosely by DFT, which in a few left the potential's cell as it was.", "In our tests the cohesive energies of 22 transition metals missed by 0.4 eV per atom on average, and a compound carries its elements' errors in proportion.", "A label such as Br1 counts that element's sites, in the structure's order.", "The formation energy is relative to bcc Li, hcp Y (ferromagnetic in r²SCAN+rVV10, unlike the real metal; the moments lower that metal by about 40 meV per Y atom) and solid Br₂.", "Our list of phases has no other structure of this formula, so none was compared.", "The gap of a halide in r²SCAN+rVV10 is typically 25 to 35% too narrow, by our tests."], "values": {"formation_energy_eV_per_atom": -1.984, "energy_above_hull_meV_per_atom": 15, "cohesive_energy_eV_per_atom": 3.97, "band_gap_eV": 3.38, "gap_is_direct": true, "least_direct_gap_eV": 3.38, "density_g_per_cm3": 3.95, "volume_Å3_per_atom": 29.12, "magnetic_order": "none", "dimensions_of_bonding": 2, "is_polar": false, "nearest_neighbours_Å": {"Y–Br": 2.74, "Li–Br": 2.75}, "neighbours": {"Li": "6 Br (4 at 2.75 and 2 at 2.80 Å) [LiBr₆ octahedron, angles 85 to 95°]", "Y": "6 Br (2 at 2.74 and 4 at 2.82 Å) [YBr₆ octahedron]", "Br1": "1 Li at 2.80 Å and 2 Y at 2.82 Å", "Br2": "1 Y at 2.74 Å and 2 Li at 2.75 Å"}, "shortest_distances_of_other_pairs_Å": {"Li–Y": 3.98}, "lowest_mixture_of_other_formulas": [{"formula": "YBr3", "space_group": "C2/m", "share_of_atoms": 0.667, "formation_energy_eV_per_atom": -2.13, "structure_is_from": "the Materials Project"}, {"formula": "LiBr", "space_group": "Fm-3m", "share_of_atoms": 0.333, "formation_energy_eV_per_atom": -1.736, "structure_is_from": "the Materials Project"}], "energy_above_that_mixture_meV_per_atom": 15}, "structure": {"cell": {"a": 6.85, "b": 4.059, "c": 6.648, "beta": 109.03}, "sites": [["Li", "1a", 0, 0, 0], ["Y", "1e", 0.5, 0.5, 0], ["Br", "2m", 0.255, 0, 0.7447], ["Br", "2n", 0.2371, 0.5, 0.2353]], "relaxed_in": "r²SCAN+rVV10", "before_relaxation": {"source": "a calculated one from the Alexandria database", "space_group": "P2/m", "cell": {"a": 7.019, "b": 4.114, "c": 7.323, "beta": 108.72}, "sites": [["Li", "1a", 0, 0, 0], ["Y", "1e", 0.5, 0.5, 0], ["Br", "2m", 0.2632, 0, 0.7656], ["Br", "2n", 0.2352, 0.5, 0.2098]]}}, "notes_on_the_results": {"notes": ["Through its 6 Br, Li shares edges with 2 Li and 4 Y. Through its 6 Br, Y shares edges with 4 Li and 2 Y.", "The strongest bonds, judged by their lengths, form layers, and the shortest contact between those is Br–Br at 3.92 Å.", "No moments survive from a start with parallel spins.", "The band gap is direct, at Γ."]}, "run_times": {"relaxation_and_ground_state": ["The learned potential PET-MAD, first guess at the structure, which DFT may not use (6 atoms): 16 s on 4 vCPUs (AMD EPYC).", "r²SCAN+rVV10 single point (6 atoms, 54 k-points, spin-polarised): 8 s on 4 vCPUs (AMD EPYC).", "r²SCAN+rVV10 relaxation (6 atoms, 54 k-points, 7 steps): 11 s on 4 vCPUs (AMD EPYC).", "r²SCAN+rVV10 relaxation (6 atoms, 240 k-points, 2 steps): 6 s on 16 vCPUs (Intel Xeon).", "r²SCAN+rVV10 single point with band energies, 2 runs (6 atoms, 54 k-points): 6 s (bands at 13 k-points) and 13 s (bands at 120 k-points) on 4 vCPUs.", "Together these used 5.2 vCPU-minutes."]}}